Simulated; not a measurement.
{"property": "capture of carriers at a defect's level", "host": "crystalline InGaZnO₄, with Ga and Zn ordered in rows", "formula": "InGaZnO4", "space_group": "P2/m", "defect": "Hf on a site of In next to W on a site of In", "symbol": "Hf_In–W_In", "level": "(+3/+2)", "lies_on": "site 1 of In's 2 kinds (6 O at a mean 2.19 Å in the crystal) and site 2 of In's 2 kinds (6 O at a mean 2.19 Å in the crystal)", "method": "Every value is calculated by DFT, and not measured, in our plane-wave PAW DFT code. Each is under its method's name: the screened hybrid HSE06; DD-r²SCAN, which is r²SCAN with a share of 1/ε∞ = 0.247 of unscreened exact exchange; the middle-range hybrid HISS; or plain r²SCAN, whose gap is too narrow. The cell has 168 sites, on r²SCAN's lattice, with one mean-value k-point and smooth cutoffs centred on 510 eV (HSE06 and HISS) and 540 eV (DD-r²SCAN and r²SCAN). Each charge's start came from a search of many sites, shapes and spins in r²SCAN and HSE06, on an earlier build. HSE06 relaxed those starts. To find two states that a downhill path joins, one charge's structure is then given the other charge and relaxed. Each method relaxed both states at those spins, and followed each along the line through the minima, with closed shells kept unpolarised. Lower electronic states were searched for at both minima's structures, and not at the other points. The points take a looser SCF tolerance than the default, which moved a test's energy by under 0.2 meV. Where the carrier leaves its orbital on the defect, the difference of the two curves is extended as a straight line. Levels have Kumagai and Oba's correction (Phys. Rev. B 89, 195205), and count from that method's own band edges. The ions beyond the cell are added, as a second vibration that a point charge displaces, to the relaxation energies, Huang–Rhys factors, light, barriers and cross-sections. Cross-sections follow Alkauskas, Yan and Van de Walle (Phys. Rev. B 90, 075202), on each method's anharmonic curves. All take HSE06's electron–phonon coupling with the bands within 26 meV of the edge, uncorrected for the cell's charge, and a point charge's Sommerfeld factor at HSE06's harmonic mean mass. That analysis is by our own code. There is no spin–orbit coupling, dispersion term, vibrational entropy or narrowing of the gap by vibrations.", "lab_check": {"result": "This kind missed most of the marks that were set before it was compared with measurements. Only its levels passed. The figures are HSE06's, mostly for Si, Ge and GaN, and no gate oxide or silicon nitride was checked.", "levels": "Passed in HSE06 and DD-r²SCAN, and missed in the other two. 55 of 57 were found, and missed by 0.13 eV on average (10% of the gap), and by up to 0.67. DD-r²SCAN's missed by 0.13, HISS's by 0.18 and r²SCAN's by 0.28. Differences within a host missed by 0.14 eV, which is 90% of their mean size, though those over 0.2 eV had the right sign in 93% of pairs. The only three in oxides (Ga₂O₃ and ZnO) were all about 0.4 eV too shallow (34 to 71% of their depth). HSE06's gaps of GaN and AlN are 8% too narrow, and the other hybrids' 5 to 16% too wide. Oxides' gaps may be further off.", "relaxation_energies": "Missed. 20 were too large by 0.17 eV on average (53% of the measured mean), as an offset and not a factor, and the other hybrids' were larger still. In GaN about 0.07 eV of that comes from how the measured ones are defined. Changes within a host were good to 28%, and those over 0.1 eV had the right sign in 96% of pairs. Ten phonon energies were 37% too low, largely as they leave out the ions beyond the cell.", "light": "Missed. All 16 energies were too low, by 0.45 eV on average (17%; DD-r²SCAN's missed by 12% and HISS's by 11%) and by up to 1.3 in ZnO, though changes over 0.2 eV within a host all had the right sign. Ten widths in GaN were within 11% on average, but their order was unreliable.", "cross_sections": "Missed badly. 30 of 44 got a value. The 16 that release under three times their relaxation energy were off by a median factor of 10, and by up to 10⁵. The other 14 were off by a median factor of about 6,000, and by up to 10¹⁰ or more, nearly all too low, as were all 7 at attractive centres.", "barriers": "Missed. The cross-sections' own had a value for only 11, which missed by 0.02 eV on average, or as much as their size. Of the 16 classical barriers on the curves, 8 were under 0.1 eV, and the rest were 0.12 to 2.3 eV. So a high barrier or a small cross-section here doesn't show that the real capture is slow."}, "known_error": "A random sample, of 69 levels of 25 defects, was repeated in HSE06 in a cell about twice as large, at one k-point. In gaps over 2 eV the levels moved by 0.3% of the gap on average, the relaxation energies by 1.5% of their mean and the barriers by 5% of theirs. In narrower gaps those were 1.3%, 7% and 27%, the last mostly in a few cases. Cross-sections typically moved under twofold, but at worst by over 10⁵ (in Ge). By the later, fuller set of those repeats, about one in nine distances between the minima, and one in seven Huang–Rhys factors, moved by 10% or more. Searching 26 crossings in all coordinates changed their barriers by about 20% of their mean, and lowered 5 by over 0.1 eV. In a small cell, VASP's HSE06 repeated 172 sums of the two relaxation energies to 0.3% of their mean in the wider gaps, and to 0.5% in the narrower. In one more it ended in another electronic state, and was 55% higher. A barrier that rests on an extended curve is rough. Searching 61 defects again, with three times the random moves, found a lower state at 7 of their 183 stable charges (4%).", "definitions": "Q is the mass-weighted distance along the straight line from the higher charge's minimum (x = 0) to the lower's (x = 1). A charge's relaxation energy is its energy at the other's structure above its own minimum. Its phonon energy is from the cell's curvature along Q about that minimum, and its Huang–Rhys factor counts the phonons in its relaxation. A barrier on the curves is the least classical energy at which the two states meet, with the carrier at its band's edge. Tunnelling or a crossing off the line can make a real activation energy far lower, and a repulsive centre's field adds to it. Marcus's is (released − λ)²/4λ, for the mean relaxation energy λ, where the two are within twofold. A capture is inverted if it releases more than the final charge's relaxation energy. Light's energies are vertical ones, between the level and that band's edge. They're given where they lie in the gap and both charges keep the carrier on the defect, and don't show that it glows. A width is at half height, for a Gaussian. It takes one vibration along the line for all those in the cell, and so is narrower than they would give wherever soft and stiff ones both take part. A cross-section is for direct capture by many phonons alone, into one final structure, and is the coefficient over √(3kT/m), with the density-of-states mass. It leaves out capture through excited or hydrogen-like states, other vibrations, Auger capture and light, so a real one can be far larger. The carrier is taken to be in its band, though many oxides trap holes by themselves. A host's atom between the sites, with an empty site beside it, has sometimes just swung aside by about 1 Å, with its bonds whole. A small v is a vacancy.", "notes_with_values_in_HSE06_unless_they_name_another_method": ["Some of these results are doubtful; see the notes after them."], "band_gap_eV": {"HSE06": 3.02, "DD-r²SCAN": 4.08, "HISS": 4.04, "r²SCAN": 1.79}, "level_above_valence_band_eV": {"HSE06": 2.51, "DD-r²SCAN": 2.96, "HISS": 2.94, "r²SCAN": 1.66}, "distance_between_the_minima_u½Å": {"HSE06": 4.14, "DD-r²SCAN": 1.98, "HISS": 2.1, "r²SCAN": 4.49}, "longest_move_of_an_atom_Å": {"HSE06": 0.42, "DD-r²SCAN": 0.13, "HISS": 0.14, "r²SCAN": 0.47}, "part_of_each_relaxation_energy_from_ions_beyond_the_cell_eV": 0.26, "states": [{"charge": 3, "net_spin_μB": 1, "structure_in_HSE06": "One W lies on a 6-fold site of In, with 6 O at 1.91 to 2.05 Å. One Hf lies 0.43 Å from a 6-fold site of In, with 7 O at 2.07 to 2.51 Å. Those two atoms are 3.40 Å apart.", "relaxation_energy_eV": {"HSE06": 0.97, "DD-r²SCAN": 1.05, "HISS": 1.1, "r²SCAN": 0.86}, "phonon_energy_meV": {"HSE06": 20, "DD-r²SCAN": 42, "HISS": 42, "r²SCAN": 19}, "Huang_Rhys_factor": {"HSE06": 39.0, "DD-r²SCAN": 22.0, "HISS": 24.0, "r²SCAN": 36.0}}, {"charge": 2, "net_spin_μB": 2, "structure_in_HSE06": "One W lies on a 6-fold site of In, with 6 O at 2.01 to 2.12 Å. One Hf lies 0.42 Å from a 6-fold site of In, with 7 O at 2.07 to 2.45 Å. Those two atoms are 3.37 Å apart.", "relaxation_is_a_rough_one_from_an_extended_curve_in": "HSE06 and r²SCAN", "relaxation_energy_eV": {"HSE06": 1.05, "DD-r²SCAN": 1.06, "HISS": 1.13, "r²SCAN": 0.79}, "phonon_energy_meV": {"HSE06": 23, "DD-r²SCAN": 41, "HISS": 41, "r²SCAN": 21}, "Huang_Rhys_factor": {"HSE06": 38.0, "DD-r²SCAN": 23.0, "HISS": 25.0, "r²SCAN": 30.0}}], "electron_capture": {"reaction": "Hf_In–W_In(+3) + e⁻ → Hf_In–W_In(+2)", "centre": "attractive", "energy_released_eV": {"HSE06": 0.51, "DD-r²SCAN": 1.12, "HISS": 1.1, "r²SCAN": 0.14}, "barrier_rests_on_an_extended_curve_in": "DD-r²SCAN and r²SCAN", "barrier_on_the_curves_eV": {"HSE06": 0.08, "DD-r²SCAN": 0.0, "HISS": 0.0}, "Marcus's_barrier_eV": {"HSE06": 0.06, "DD-r²SCAN": 0.0, "HISS": 0.0, "r²SCAN": 0.14}, "emitted_light_eV": {"DD-r²SCAN": 0.06}, "absorbed_light_that_frees_the_carrier_eV": {"HSE06": 1.47, "DD-r²SCAN": 2.17, "HISS": 2.2, "r²SCAN": 0.99}, "direct_multiphonon_cross_section_at_300_K_cm²": {"HSE06": 1.8e-14, "r²SCAN": 8.9e-16}, "in_HSE06": {"coupling_eV_per_u½Å": 0.03, "coupling_taken_at": "Hf_In–W_In(+2)", "Sommerfeld_factor_at_300_K": 21.0, "coefficient_at_300_K_cm³_per_s": 4.2e-07, "cross_section_cm²": {"150 K": 9.4e-15, "450 K": 2.2e-14}, "its_activation_energy_near_300_K_eV": 0.02}}, "hole_capture": {"reaction": "Hf_In–W_In(+2) + h⁺ → Hf_In–W_In(+3)", "centre": "repulsive", "energy_released_eV": {"HSE06": 2.51, "DD-r²SCAN": 2.96, "HISS": 2.94, "r²SCAN": 1.66}, "barrier_rests_on_an_extended_curve_in": "DD-r²SCAN and HISS", "Marcus's_barrier_eV": {"HSE06": 0.56, "DD-r²SCAN": 0.86, "HISS": 0.75, "r²SCAN": 0.21}, "emitted_light_eV": {"HSE06": 1.55, "DD-r²SCAN": 1.91, "HISS": 1.84, "r²SCAN": 0.8}, "its_width_at_0_K_eV": {"HSE06": 0.4, "DD-r²SCAN": 0.51, "HISS": 0.52, "r²SCAN": 0.38}, "absorbed_light_that_frees_the_carrier_eV": {"DD-r²SCAN": 4.02}, "doubts_on_the_cross_section": "The coupling along the line is very weak, as it is where symmetry forbids it, so other vibrations, or a band just past the edge, may carry the capture. A point charge overstates the repulsion of so heavy or weakly screened a carrier.", "direct_multiphonon_cross_section_at_300_K_cm²": {"HSE06": "under 1e-24", "r²SCAN": "under 1e-24"}, "in_HSE06": {"coupling_eV_per_u½Å": 0.0012, "coupling_taken_at": "Hf_In–W_In(+2)", "Sommerfeld_factor_at_300_K": 1.3e-06}}, "agreement_between_methods": {"the_level_lies": {"in the gap's upper half": "HSE06, DD-r²SCAN, HISS and r²SCAN"}, "the_lower_barrier_on_the_curves_is": {"the electron's": "HSE06, DD-r²SCAN, HISS and r²SCAN"}, "the_electron's_capture_is": {"not inverted": "HSE06, HISS and r²SCAN", "inverted": "DD-r²SCAN"}, "the_hole's_capture_is": {"inverted": "HSE06, DD-r²SCAN, HISS and r²SCAN"}, "range_of_λ_among_the_hybrids_as_percent_of_its_mean": 10}, "atoms_in_HSE06": {"orbital_that_takes_the_carrier": "By Löwdin's projections at x = 0.5 and one k-point, which can make like atoms differ, it has 68% on W1 (mostly d), and 1% on the half of the atoms that is furthest from the defect.", "bonds_and_near_distances_that_change_most_Å_from_+3_to_+2": ["O12–Ga1 2.836 → 2.250", "In2–O1 2.475 → 2.220", "O1–W1 1.911 → 2.027", "O3–W1 2.008 → 2.117", "O2–W1 1.916 → 2.010", "In1–O2 2.292 → 2.200"], "columns": "atom | place at x = 0, in Å from the defect's middle | move to x = 1, in Å | moments at x = 0 and 1, in μB | Bader charges likewise", "nearest_atoms": ["W1 | 1.69 0.03 0.22 | -0.01 -0.02 0.01 | 0.78 1.57 | 2.92 2.51", "Hf1 | -1.69 -0.03 -0.22 | 0.02 -0.01 0.02 | 0.00 0.01 | 2.78 2.78", "O1 | 0.26 -0.79 -0.75 | -0.07 -0.14 0.00 | 0.00 0.04 | -1.29 -1.33", "O2 | 3.12 0.87 1.18 | 0.07 0.07 0.01 | 0.00 0.04 | -1.27 -1.30", "O3 | 1.78 -1.68 1.27 | -0.11 -0.13 0.04 | 0.03 0.04 | -1.30 -1.32", "O4 | 0.15 0.87 1.23 | -0.04 -0.02 -0.01 | 0.03 0.03 | -1.32 -1.34", "O5 | 3.17 -0.86 -0.86 | -0.01 -0.04 0.01 | 0.03 0.03 | -1.31 -1.33", "O6 | 1.66 1.77 -0.86 | 0.03 0.06 0.01 | 0.03 0.04 | -1.32 -1.32", "O7 | -1.57 1.96 -0.77 | 0.00 -0.01 0.00 | 0.00 0.00 | -1.33 -1.34", "O8 | -3.39 -1.02 -0.89 | 0.01 -0.01 0.01 | 0.00 0.00 | -1.34 -1.35", "O9 | -1.62 -1.74 1.03 | -0.02 -0.04 0.04 | 0.00 0.01 | -1.33 -1.34", "O10 | -3.16 0.85 1.06 | 0.00 -0.01 0.02 | 0.00 0.00 | -1.34 -1.34", "O11 | -1.68 -0.08 -2.47 | -0.01 0.01 -0.01 | 0.00 0.00 | -1.35 -1.35", "In1 | 3.36 2.93 0.21 | 0.00 -0.02 0.02 | 0.00 0.02 | 1.99 1.97", "In2 | 0.03 -2.94 0.46 | -0.01 0.03 -0.22 | 0.00 0.02 | 1.99 1.97", "O12 | 0.09 -2.82 3.09 | -0.03 0.00 0.42 | 0.00 0.00 | -1.34 -1.34", "Ga1 | 0.04 -2.85 5.92 | 0.01 0.01 -0.16 | 0.00 0.00 | 1.97 1.99"]}, "curves_in_HSE06": {"columns": "x | Q in u½Å | the cell's energy in eV above its own minimum, of Hf_In–W_In(+3) | of Hf_In–W_In(+2). Brackets mark a point that the curve leaves out, as one charge's electrons are changing their state there or before it, and a dash one that wasn't obtained.", "points": ["-1.22 | -5.06 | 2.707 | (3.346)", "-1.00 | -4.15 | 1.489 | (2.140)", "-0.74 | -3.08 | 0.675 | (1.338)", "-0.43 | -1.79 | 0.187 | (0.863)", "0.00 | 0.00 | 0.000 | (0.667)", "0.25 | 1.04 | 0.049 | 0.469", "0.50 | 2.07 | 0.184 | 0.224", "0.75 | 3.11 | 0.402 | 0.061", "1.00 | 4.14 | 0.707 | 0.000", "1.39 | 5.75 | 1.431 | 0.202", "1.64 | 6.81 | 2.206 | 0.667", "1.87 | 7.75 | (3.274) | 1.481", "2.07 | 8.56 | – | 2.697"]}, "host_crystal": {"primitive_cell_Å": ["6.6346 0.0248 0.0275", "-1.6479 2.8543 0.0000", "1.6985 0.9806 8.6074"], "supercell_matrix": [[-2, -3, 1], [0, 3, -1], [-1, -3, -1]], "nearest_image_Å": 13.2, "means_over_directions_in_r²SCAN": {"optical_permittivity": 4.05, "static_permittivity": 11.9, "mean_longitudinal_optical_phonon_meV": 70}, "masses_of_one_band_and_valley_in_HSE06": {"electron": {"density_of_states": 0.25, "harmonic_mean": 0.25}, "hole": {"density_of_states": 2.1, "harmonic_mean": 1.7}}}, "notes_on_the_results": {"notes_with_values_in_HSE06_unless_they_name_another_method": ["This Hf_In–W_In(+2) lies 0.11 eV above the lowest that was found at that charge, which lies on site 1 of In's 2 kinds (6 O at a mean 2.19 Å in the crystal) and site 1 of In's 2 kinds (6 O at a mean 2.19 Å in the crystal). The level between the two charges' lowest states, which needs a change of site, is at 2.41 eV from the valence band's edge.", "In the search for starts this pair at +3 and +2 lay above its separated parts at every Fermi level, so there it isn't bound, and would last only while they can't move.", "In DD-r²SCAN and HISS an atom ended over 0.25 Å from its start, so the values are for another structure than HSE06's."]}, "run_times": ["HSE06 relaxation and search for lower electronic states in our DFT code, 4 runs (168 atoms): 29 to 66 s each on one H100.", "HSE06 in our DFT code: both charges' relaxations, the points of both curves, and the searches for lower electronic states (168 atoms): 404 s on one H100.", "HSE06 relaxation of the perfect supercell, and band edges in the primitive cell, in our DFT code (168 atoms): 20 s on one H200.", "HSE06 electron–phonon couplings with the band edges in our DFT code (168 atoms): 141 s on one H100.", "DD-r²SCAN in our DFT code: both charges' relaxations, the points of both curves, and the searches for lower electronic states (168 atoms): 475 s on one H100.", "DD-r²SCAN relaxation of the perfect supercell, and band edges in the primitive cell, in our DFT code (168 atoms): 27 s on one H200.", "HISS in our DFT code: both charges' relaxations, the points of both curves, and the searches for lower electronic states (168 atoms): 451 s on one H100.", "HISS relaxation of the perfect supercell, and band edges in the primitive cell, in our DFT code (168 atoms): 41 s on one H200.", "r²SCAN in our DFT code: both charges' relaxations, the points of both curves, and the searches for lower electronic states (168 atoms): 1,970 s on 32 vCPUs (AMD EPYC 9755).", "r²SCAN relaxation of the perfect supercell, and band edges in the primitive cell, in our DFT code (168 atoms): 18 s on 32 vCPUs (AMD EPYC)."]}